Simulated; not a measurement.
{"formula": "BaPtBi", "space_group": "Imma", "property": "Bader charges", "method": {"name": "r²SCAN+rVV10, with Bader's analysis of the density", "program": "our DFT code", "known_error": "In our tests on over 100 crystals, our DFT code's and VASP's mean charges of an element differed by 0.01 e in the median, and by about 0.3 e at most, in perchlorates, where our DFT code's match a calculation with all the electrons."}, "notes": ["A Bader charge is not an oxidation state: in a salt it's usually smaller, and in an alloy it also counts how the atoms share the space.", "Our own script averages the atoms' charges, and gives any maximum of the density on a bond between two like atoms of a non-metal or metalloid to those atoms.", "Electrons between the atoms, as in an electride, count as an atom's unless the density has a maximum there.", "The values leave out spin–orbit coupling."], "caution": "The crystal's structure or ground state is in some doubt; see the notes after the results.", "values": {"mean_charges_e": {"Ba": 1.31, "Pt": -0.86, "Bi": -0.45}, "mean_basin_volumes_Å3": {"Ba": 27.8, "Pt": 27.3, "Bi": 38.4}}, "structure": {"cell": {"a": 5.491, "b": 9.788, "c": 6.955}, "sites": [["Ba", "4a", 0, 0, 0], ["Pt", "4c", 0.25, 0.25, 0.25], ["Bi", "4e", 0, 0.25, 0.5922]], "relaxed_in": "r²SCAN+rVV10", "starting_structure": "a calculated one from the Alexandria database"}, "ground_state": {"method": "r²SCAN+rVV10", "program": "our DFT code", "energy_above_hull_meV_per_atom": 34, "magnetic_order": "none"}, "notes_on_the_results": {"notes": ["The remaining notes are on the crystal's structure and ground state.", "Another structure of this formula, one built by analogy with a form of BaPtSb, in space group P-6m2, lies 24 meV per atom below the crystal."]}, "run_times": {"this_property": ["Our DFT code, r²SCAN+rVV10 single point with Bader charges (6 atoms, 576 k-points): 40 s on 4 vCPUs (Intel Xeon)."]}}